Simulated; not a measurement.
{"material": "amorphous SiO₂/largely crystalline HfO₂ with an oxide layer of 50% Al and 50% Ca, at 3.6×10¹⁴ cations/cm²", "family": "thinner and thicker dipole layers between amorphous silica and largely crystalline hafnia", "design": {"dopant": "Al", "codopant": "Ca", "share": 50, "cations": 4}, "added_cations_1e14_per_cm2": {"Al": 1.81, "Ca": 1.81}, "method": "Learned potentials made this structure. NEP89 quenched the two films, and PET-MAD relaxed them, and then, with every mass set to 25 u, melted the middle of the stack at 5000 K, held it at 3200 K for 4.5 ps, cooled it to 1400 K in 9 ps and then to 100 K, and relaxed it. r²SCAN at 500 eV (PAW, Γ point, dipole correction) then relaxed it for up to 12 steps, towards 0.12 eV/Å. Atoms tagged 0 stayed where the potentials put them, and those tagged 2 moved as one body. The undoped stacks' and crystalline oxides' values were calculated beforehand in the DFT code, with the same PAW files. A threshold shift is the vacuum step of a blank, which is the same stack with a layer of HfO₂, less this stack's. The blank's layer has as many cations as this one. What HSE06 adds to the blank is taken from a blank with eight. No cell was tested for whether bonds still join the silica to the hafnia.", "check_against_measurements": "At this dose the method failed its check. With La, Al and Y, mean shifts from the blank were 0.165 V off, where predicting no shift gives 0.166, though the three came out in the measured order. From the stack with no layer, which wasn't the check's zero, they were 0.05 V off. The measured values were interpolated or scaled from other doses, and the other elements and quantities are unchecked at this one. Measured with Al alone, in other stacks: +40 mV for each 10¹⁴/cm² (Suarez-Segovia et al., IEEE Electron Device Letters), and +0.12 V for 0.56 nm of its oxide (Zheng et al., IEEE Transactions on Electron Devices, 2022). No measured shift was compared for Ca.", "limits": "There is no silicon channel, gate metal or fixed charge, and the layer was put at the interface by hand. The potentials have no explicit long-range electrostatics. PET-MAD's energies favour large dipoles more than r²SCAN's do, so it probably exaggerates differences between layers. The slab's free faces can set its gap. The melt's height is fixed by an assumed volume for each oxide, which the added thickness mostly repeats.", "note": "This is one small glass. Its step scatters from glass to glass by 0.6 to 1.2 V, depending on the layer, so only the mean of many is a prediction. A state's shares are as the DFT code divides it among the atoms, and another division would give other shares.", "zero_of_the_shifts": "The blank only adds HfO₂ to HfO₂, which should shift nothing, yet its vacuum step lies 0.21 ± 0.05 V from that of the stack with no layer, for an unknown cause. So the zero of these shifts is unsure by about that much, and those from the blank were mostly more negative than the measured ones.", "threshold_shift_of_all_cells_V": {"mean": -0.305, "standard_error": 0.076, "cells": 128, "mean_from_the_stack_with_no_layer": -0.091}, "r2SCAN": {"vacuum_step_hafnia_less_silica_eV": -0.635, "slab_gap_eV": 4.368, "highest_filled_state_shares": {"O": 0.95, "Si": 0.0, "Hf": 0.05, "Al": 0.0, "Ca": 0.0}, "lowest_empty_state_shares": {"O": 0.45, "Si": 0.02, "Hf": 0.52, "Al": 0.01, "Ca": 0.01}, "threshold_shift_V": -0.028, "largest_force_left_eV_per_angstrom": 0.05, "dopants": {"Al": {"effective_coordination_number": 3.86, "oxygen_bond_angstrom": 1.76, "share_of_its_oxygens_on_Si": 0.57, "share_of_its_oxygens_on_Hf": 0.57}, "Ca": {"effective_coordination_number": 4.99, "oxygen_bond_angstrom": 2.341, "share_of_its_oxygens_on_Si": 0.4, "share_of_its_oxygens_on_Hf": 0.7}}, "Si_O_Si_bridges": 43, "oxygens_on_one_Si": 10, "O_O_bonds": 0}, "structure_from_the_learned_potentials": {"cell_angstrom": [10.5, 10.5, 28.0], "elements": "O O O O O O O O O Si O O Si Si O Si Si Si O O O O O O O Si O O O O O Si O O O O O O O O O O Si Si Si O Si O O O Si O O O Si Si O O Si Si Si O Si O Si Si O O Si O Si Si O Hf O O Hf Hf Hf O O Hf Hf O O O O Hf O O O O Hf Hf Hf Hf Hf O O O O Hf Hf O O O Hf O Hf O O O Hf Hf O O Hf O O Hf O Hf O O O Hf Hf O O O O O O Hf O O O O O O O O O O O Al Al O O Ca O O Ca", "tags": "011011101101010001010010001001110010000111001101111111010001000001001111211122121221111211221111112221122222122211212222221212211111221222121111111111111", "positions_angstrom": [[2.528, 2.356, 8.019], [2.579, 7.697, 11.316], [9.712, 0.379, 10.779], [9.384, 2.866, 5.746], [3.196, 3.205, 12.183], [9.869, 6.068, 12.419], [9.623, 2.749, 16.445], [5.701, 1.542, 8.404], [4.989, 1.935, 10.871], [2.421, 8.451, 9.879], [9.777, 0.232, 6.016], [10.314, 4.773, 14.677], [1.121, 2.605, 8.793], [9.214, 4.141, 15.683], [4.651, 5.591, 5.476], [5.046, 5.304, 8.63], [5.757, 1.38, 6.791], [10.164, 9.587, 9.898], [10.267, 6.33, 7.831], [8.625, 1.66, 12.814], [6.161, 8.542, 8.134], [0.676, 4.146, 8.636], [3.867, 7.161, 13.777], [8.3, 8.687, 6.464], [2.06, 7.514, 8.617], [2.782, 2.344, 6.4], [5.014, 1.526, 13.434], [6.246, 7.569, 5.691], [6.214, 5.723, 7.599], [9.887, 8.162, 10.681], [1.291, 9.636, 10.002], [0.4, 5.053, 13.167], [2.756, 3.814, 5.712], [6.211, 10.37, 6.317], [7.51, 1.966, 10.317], [10.495, 1.789, 7.951], [9.468, 9.701, 8.47], [2.093, 6.323, 6.307], [4.251, 1.66, 6.178], [3.786, 9.099, 9.315], [1.366, 2.265, 10.349], [5.785, 8.71, 10.68], [6.706, 8.83, 6.637], [8.045, 3.649, 6.332], [2.478, 7.247, 12.92], [5.768, 3.849, 12.578], [3.29, 5.213, 6.295], [7.727, 7.325, 11.663], [1.685, 1.226, 12.811], [4.787, 6.636, 9.501], [4.735, 2.652, 12.311], [5.684, 4.004, 9.42], [7.616, 10.064, 11.719], [0.576, 3.628, 12.421], [1.117, 7.121, 7.346], [8.28, 1.008, 11.404], [1.428, 1.684, 5.751], [7.371, 4.934, 5.504], [9.78, 4.975, 8.598], [1.724, 2.572, 11.922], [6.162, 5.963, 5.993], [6.855, 2.518, 6.356], [9.676, 9.382, 6.899], [8.59, 4.231, 7.772], [10.389, 1.69, 6.32], [5.147, 8.222, 9.334], [3.717, 4.89, 7.825], [0.492, 8.458, 6.654], [6.835, 8.676, 11.847], [9.164, 5.595, 9.991], [6.006, 2.416, 9.733], [9.15, 6.747, 11.149], [3.486, 9.228, 22.524], [8.736, 1.345, 14.867], [4.622, 3.274, 17.843], [7.388, 10.412, 14.75], [1.737, 2.828, 22.094], [1.737, 8.077, 22.091], [1.961, 1.019, 14.944], [6.988, 6.788, 22.46], [7.003, 5.753, 18.768], [3.486, 5.413, 20.993], [5.237, 8.076, 22.092], [10.489, 0.556, 14.616], [5.376, 3.914, 15.448], [3.516, 0.314, 18.838], [0.468, 8.074, 18.231], [10.49, 0.163, 20.993], [8.422, 8.033, 16.993], [2.217, 5.744, 16.523], [10.484, 3.978, 22.517], [5.235, 9.543, 20.704], [1.632, 9.773, 18.349], [8.789, 1.566, 18.309], [6.54, 4.462, 17.163], [8.844, 6.697, 18.312], [5.353, 10.438, 14.538], [10.493, 0.396, 18.87], [10.488, 6.789, 22.46], [3.488, 1.538, 22.466], [1.737, 4.292, 20.702], [7.075, 9.478, 16.9], [5.189, 1.404, 18.328], [8.739, 9.547, 20.7], [1.739, 1.566, 20.512], [8.74, 6.818, 20.506], [8.737, 2.826, 22.087], [10.488, 9.23, 22.518], [3.592, 4.252, 16.415], [6.984, 3.976, 22.513], [5.233, 1.564, 20.506], [6.988, 1.537, 22.457], [4.877, 7.131, 18.449], [1.705, 6.456, 18.321], [5.237, 6.815, 20.508], [2.56, 2.756, 15.644], [5.235, 2.827, 22.087], [8.736, 4.295, 20.699], [8.742, 1.567, 20.504], [10.486, 5.412, 20.992], [1.739, 6.814, 20.508], [6.987, 0.16, 20.991], [3.376, 10.2, 14.542], [3.487, 3.979, 22.519], [6.63, 6.059, 14.279], [6.986, 5.412, 20.991], [3.487, 0.161, 20.997], [10.45, 5.52, 18.806], [7.196, 2.837, 18.068], [1.507, 8.277, 13.674], [3.443, 5.588, 18.951], [8.606, 0.405, 16.783], [1.74, 9.541, 20.7], [8.738, 8.079, 22.088], [7.055, 0.409, 18.807], [3.486, 6.787, 22.463], [10.487, 1.537, 22.463], [5.234, 4.293, 20.697], [8.529, 5.184, 16.747], [6.987, 9.228, 22.517], [3.098, 8.095, 18.037], [5.482, 8.539, 15.671], [6.171, 8.537, 18.364], [1.74, 10.256, 16.512], [7.916, 3.534, 14.819], [6.42, 4.376, 14.079], [5.561, 7.374, 14.311], [1.85, 5.747, 13.086], [5.997, 8.726, 13.216], [2.839, 8.283, 15.635], [5.49, 0.577, 16.523], [5.062, 5.892, 16.914], [0.355, 9.883, 12.738]]}, "structure_after_r2SCAN": {"cell_angstrom": [10.5, 10.5, 28.0], "elements": "O O O O O O O O O Si O O Si Si O Si Si Si O O O O O O O Si O O O O O Si O O O O O O O O O O Si Si Si O Si O O O Si O O O Si Si O O Si Si Si O Si O Si Si O O Si O Si Si O Hf O O Hf Hf Hf O O Hf Hf O O O O Hf O O O O Hf Hf Hf Hf Hf O O O O Hf Hf O O O Hf O Hf O O O Hf Hf O O Hf O O Hf O Hf O O O Hf Hf O O O O O O Hf O O O O O O O O O O O Al Al O O Ca O O Ca", "tags": "011011101101010001010010001001110010000111001101111111010001000001001111211122121221111211221111112221122222122211212222221212211111221222121111111111111", "positions_angstrom": [[2.528, 2.356, 8.019], [2.564, 7.707, 11.307], [9.676, 0.403, 10.75], [9.384, 2.866, 5.746], [3.114, 3.286, 12.149], [9.8, 6.135, 12.391], [9.388, 3.04, 16.478], [5.701, 1.542, 8.404], [4.917, 1.986, 10.855], [2.407, 8.466, 9.875], [9.777, 0.232, 6.016], [10.154, 4.904, 14.651], [1.121, 2.605, 8.793], [8.981, 4.384, 15.635], [4.651, 5.591, 5.476], [5.046, 5.304, 8.63], [5.757, 1.38, 6.791], [10.157, 9.598, 9.901], [10.267, 6.33, 7.831], [8.6, 1.726, 12.756], [6.161, 8.542, 8.134], [0.676, 4.146, 8.636], [3.717, 7.354, 13.856], [8.3, 8.687, 6.464], [2.06, 7.514, 8.617], [2.782, 2.344, 6.4], [4.978, 1.717, 13.429], [6.246, 7.569, 5.691], [6.214, 5.723, 7.599], [9.833, 8.18, 10.652], [1.276, 9.647, 9.969], [0.32, 5.152, 13.172], [2.756, 3.814, 5.712], [6.211, 10.37, 6.317], [7.453, 1.951, 10.304], [10.495, 1.789, 7.951], [9.468, 9.701, 8.47], [2.093, 6.323, 6.307], [4.251, 1.66, 6.178], [3.776, 9.103, 9.301], [1.313, 2.297, 10.346], [5.777, 8.799, 10.67], [6.706, 8.83, 6.637], [8.045, 3.649, 6.332], [2.37, 7.375, 12.928], [5.672, 4.01, 12.452], [3.29, 5.213, 6.295], [7.653, 7.349, 11.638], [1.558, 1.3, 12.75], [4.812, 6.645, 9.508], [4.666, 2.777, 12.258], [5.68, 4.009, 9.409], [7.645, 10.058, 11.784], [0.523, 3.734, 12.415], [1.117, 7.121, 7.346], [8.243, 1.016, 11.38], [1.428, 1.684, 5.751], [7.371, 4.934, 5.504], [9.78, 4.975, 8.598], [1.64, 2.658, 11.898], [6.162, 5.963, 5.993], [6.855, 2.518, 6.356], [9.676, 9.382, 6.899], [8.59, 4.231, 7.772], [10.389, 1.69, 6.32], [5.145, 8.239, 9.342], [3.717, 4.89, 7.825], [0.492, 8.458, 6.654], [6.776, 8.708, 11.884], [9.128, 5.61, 9.972], [5.965, 2.423, 9.728], [9.081, 6.782, 11.116], [3.268, 9.594, 22.395], [8.588, 1.575, 14.827], [4.396, 3.597, 17.682], [7.288, 10.603, 14.692], [1.52, 3.194, 21.965], [1.52, 8.443, 21.962], [1.881, 1.311, 14.833], [6.771, 7.154, 22.331], [6.703, 5.868, 18.663], [3.269, 5.779, 20.864], [5.02, 8.442, 21.963], [10.382, 0.872, 14.649], [5.127, 4.175, 15.285], [3.365, 0.688, 18.732], [0.505, 8.55, 17.951], [10.273, 0.529, 20.864], [8.436, 8.315, 16.701], [2.01, 6.127, 16.424], [10.267, 4.344, 22.388], [5.018, 9.909, 20.575], [1.516, 10.226, 18.256], [8.604, 1.868, 18.209], [6.253, 4.673, 17.044], [8.396, 7.033, 18.147], [5.235, 10.596, 14.509], [10.306, 0.77, 18.752], [10.27, 7.155, 22.331], [3.271, 1.904, 22.337], [1.52, 4.658, 20.573], [7.019, 9.692, 16.861], [5.047, 1.734, 18.194], [8.522, 9.913, 20.571], [1.522, 1.932, 20.383], [8.523, 7.184, 20.377], [8.52, 3.192, 21.958], [10.27, 9.596, 22.389], [3.356, 4.611, 16.267], [6.767, 4.343, 22.384], [5.016, 1.93, 20.377], [6.771, 1.903, 22.328], [4.749, 7.436, 18.295], [1.492, 6.867, 18.222], [5.02, 7.181, 20.379], [2.368, 3.103, 15.469], [5.018, 3.193, 21.958], [8.519, 4.661, 20.57], [8.525, 1.933, 20.375], [10.269, 5.778, 20.863], [1.522, 7.18, 20.379], [6.77, 0.526, 20.862], [3.267, 10.402, 14.47], [3.27, 4.346, 22.39], [6.505, 6.234, 14.228], [6.769, 5.778, 20.862], [3.27, 0.528, 20.868], [10.167, 6.04, 18.678], [6.909, 3.025, 17.923], [1.352, 8.436, 13.572], [3.29, 5.981, 18.809], [8.46, 0.657, 16.722], [1.522, 9.907, 20.571], [8.521, 8.445, 21.959], [6.841, 0.624, 18.692], [3.269, 7.153, 22.334], [10.27, 1.904, 22.334], [5.017, 4.659, 20.568], [8.236, 5.446, 16.622], [6.77, 9.594, 22.388], [3.074, 8.488, 17.962], [5.412, 8.732, 15.74], [6.534, 8.41, 18.354], [1.68, 10.656, 16.421], [7.741, 3.709, 14.726], [6.251, 4.57, 13.972], [5.415, 7.525, 14.401], [1.762, 5.868, 13.154], [5.902, 8.814, 13.232], [2.544, 8.559, 15.602], [5.355, 0.783, 16.448], [4.861, 6.202, 16.725], [0.071, 10.052, 12.856]]}, "run_times": ["melt and quench of 2 cells with the learned potential PET-MAD, 64 runs (153 atoms): 3,004 to 7,152 s each on 4 vCPUs (AMD EPYC).", "r²SCAN relaxation, 128 runs (153 atoms): 80 to 699 s each on 16 vCPUs (AMD EPYC, Intel Xeon).", "HSE06 single point, 4 runs (153 atoms): 375 to 753 s each on 16 vCPUs (AMD EPYC, Intel Xeon)."]}